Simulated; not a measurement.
{"formula": "BaCrCuAs2", "space_group": "I-4m2", "property": "magnetic moments under pressure", "method": {"name": "r²SCAN, from cells of slightly less and more volume with the shape and atoms relaxed, at 0 K", "program": "dft", "known_error": "In our tests of r²SCAN on three strongly magnetic metals, the net moment's fall with pressure was within 12% of the measured one in two of them, but three times too small in YFe₂, and in 29 crystals whose d ln m/d ln V was 1 or more, another meta-GGA found no magnetic order in half, and typically differed by a factor of two in the rest."}, "notes": ["The remaining notes are on the crystal's structure and ground state.", "r²SCAN can give a metal moments that are too large, or that the real one lacks, and can choose the wrong order."], "structure": {"cell": {"a": 4.132, "c": 12.934}, "sites": [["Ba", "2a", 0, 0, 0], ["Cr", "2c", 0, 0.5, 0.25], ["Cu", "2d", 0, 0.5, 0.75], ["As", "4e", 0, 0, 0.355]], "relaxed_in": "r²SCAN", "starting_structure": "a guess, made by putting other elements into another crystal's structure, and relaxing or resizing it with learned potentials"}, "values": {"log_moment_slope_with_log_volume": 0.44, "hydrostatic_bulk_modulus_GPa": 58.6}, "ground_state": {"method": "r²SCAN", "program": "dft", "energy_above_hull_meV_per_atom": 0, "magnetic_order": "ferromagnetic"}, "notes_on_the_results": {"notes": ["With 2% less and more volume (steps of 0.02 in ln V), and the shape and atoms relaxed, in the same magnetic order, the pressure changes by +1.23 and −1.12 GPa, which is a bulk modulus of 58.6 GPa. Each 1% of volume changes a by 0.32% and c by 0.36%.", "The integral of the spin density's size, which is 0.83 μB per atom, changes by −0.88% when squeezed and by +0.87% when stretched, so d ln m/d ln V is 0.44. The net moment doesn't change."]}, "run_times": {"this_property": ["r²SCAN relaxation in a fixed cell, 5 runs (5 atoms, 800 k-points, spin-polarised): from 14 s (1 step) to 19 s (2 steps) on 16 vCPUs (AMD EPYC), summing to 82 s."]}}